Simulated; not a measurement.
{"material": "amorphous Hf₀.₈Sm₀.₂O₁.₉ on GaN", "family": "amorphous insulators on GaN and silicon carbide", "design": {"channel": "GaN", "host": "Hf", "guest": "Sm", "share": 0.2, "nitrogen": 0}, "what": "one periodic stack of amorphous Hf₀.₈Sm₀.₂O₁.₉ and GaN(0001), with two interfaces", "formula": "Ga120Hf32Sm8H18N120O85", "method": "Quenched from the melt with the learned potential PET-MAD, and partly relaxed in r²SCAN (our DFT code) with the channel's inner planes held. The barriers use this stack's line-up, HSE06 edges for the channel, and dielectric-dependent PBE0 edges for the vibrating glass. The channel is two mirrored halves, whose backs are capped with hydrogen and face each other across a gap.", "check_against_measurements": {"summary": "Barriers for holes were compared with 18 photoemission values from three groups, mostly of simple oxides on GaN. A change of insulator within one group's values was 0.63 eV off, against 1.03 eV for predicting no change, but among the metal oxides alone it was hardly better than predicting no change. Barriers for electrons failed the same check (1.6 eV off, no better than no change), and oxynitrides, the interface's own dipole and the other properties are unchecked.", "properties": {"barrier for holes": {"bar": "missed, with an error in a change of 0.63 eV, where 0.5 was allowed and predicting no change gives 1.03", "least_change_taken_as_resolved": "0.65 eV"}}, "failed": {"barrier for electrons": "an error in a change of 1.63 eV, against a bar of 0.50 and 1.60 for predicting no change"}}, "known_limit": "Against 12 measured cases on GaN and SiC, ten of this method's conduction edges were within about 0.8 eV, as often high as low. MgO's was about 3 eV too low, and that of an oxide of Al and Ti 1.5 eV too high. So a change in the barrier for electrons between insulators was no better than predicting none. Where our DFT code holds a lanthanide's 4f shell in the core, it uses pslibrary's PAW files with an added f projector. That projector was set by agreement with VASP, so a repeat in VASP isn't wholly independent.", "caveats": ["The learned potential treated Sm as Y. DFT has Sm with its 4f shell in the core, so the edges leave out any 4f levels.", "By our own rule, a cell is partly crystallised if its cations' strongest Bragg peak is over half a perfect crystal's. Glassy ones have 0.15 to 0.4 of it, and some lie between.", "The hybrid's gaps of these glasses can miss those of real films by about 2 eV either way. Silica's is 9.9 eV against a measured 8.9 (Afanas'ev and Stesmans, 2000), and MgO's barriers on GaN are 2.3 eV for holes and 0.1 for electrons, against a measured 1.2 and 2.8 (Supardan and colleagues, 2019)."], "against_photoemission": "This very pair wasn't compared. In the check's HfO₂ on GaN, the barrier for holes is 0.31 eV above the median of 2 series of measurements (whose values span 1.3 eV). This design may miss by another amount.", "quench_ps": 13.8, "partly_crystallised": false, "strongest_bragg_peak_of_the_cations": 0.189, "barriers_ev": {"electrons": 1.586, "holes": 1.451}, "r2scan_gap_at_one_k_point_ev": 2.24, "largest_force_left_ev_angstrom": 0.155, "structure_from_learned_potential": {"lattice_angstrom": [[9.567, 5.524, 0.0], [-9.567, 5.524, 0.0], [0.0, 0.0, 46.998]], "sites_fractional": [["Ga", 0.9974, 0.4983, 0.5972], ["Ga", 0.163, 0.8296, 0.5993], ["Ga", 0.0032, 0.0014, 0.5973], ["Ga", 0.1653, 0.3339, 0.5964], ["Ga", 0.3354, 0.6708, 0.5955], ["Ga", 0.3333, 0.1657, 0.5984], ["Ga", 0.5015, 0.5029, 0.5962], ["Ga", 0.6638, 0.8344, 0.5956], ["Ga", 0.5027, 0.0028, 0.595], ["Ga", 0.6683, 0.3374, 0.5956], ["Ga", 0.8367, 0.6709, 0.5971], ["Ga", 0.8337, 0.1656, 0.5963], ["N", 0.1653, 0.6656, 0.584], ["N", 0.3306, 0.9977, 0.5845], ["N", 0.1695, 0.1684, 0.5842], ["N", 0.3336, 0.5011, 0.5833], ["N", 0.5002, 0.8365, 0.5818], ["N", 0.4974, 0.333, 0.5835], ["N", 0.6683, 0.6692, 0.5834], ["N", 0.8348, 0.999, 0.5831], ["N", 0.6696, 0.1709, 0.5829], ["N", 0.8337, 0.5035, 0.583], ["N", 0.0018, 0.8353, 0.5835], ["N", 0.9996, 0.3325, 0.5827], ["Ga", 0.1661, 0.6667, 0.5422], ["Ga", 0.332, 0.9993, 0.5423], ["Ga", 0.1672, 0.1668, 0.5421], ["Ga", 0.3333, 0.4999, 0.5417], ["Ga", 0.5001, 0.8336, 0.5409], ["Ga", 0.4991, 0.3328, 0.5418], ["Ga", 0.6673, 0.6671, 0.5417], ["Ga", 0.834, 1.0, 0.5417], ["Ga", 0.6676, 0.1674, 0.5414], ["Ga", 0.8337, 0.5008, 0.5416], ["Ga", 0.0005, 0.8336, 0.5421], ["Ga", 1.0, 0.3334, 0.5416], ["N", 0.0, 0.5, 0.5281], ["N", 0.1667, 0.8333, 0.5281], ["N", 0.0, 0.0, 0.5281], ["N", 0.1667, 0.3333, 0.5281], ["N", 0.3333, 0.6667, 0.5281], ["N", 0.3333, 0.1667, 0.5281], ["N", 0.5, 0.5, 0.5281], ["N", 0.6667, 0.8333, 0.5281], ["N", 0.5, 0.0, 0.5281], ["N", 0.6667, 0.3333, 0.5281], ["N", 0.8333, 0.6667, 0.5281], ["N", 0.8333, 0.1667, 0.5281], ["Ga", 0.0, 0.5, 0.4865], ["Ga", 0.1667, 0.8333, 0.4865], ["Ga", 0.0, 0.0, 0.4865], ["Ga", 0.1667, 0.3333, 0.4865], ["Ga", 0.3333, 0.6667, 0.4865], ["Ga", 0.3333, 0.1667, 0.4865], ["Ga", 0.5, 0.5, 0.4865], ["Ga", 0.6667, 0.8333, 0.4865], ["Ga", 0.5, 0.0, 0.4865], ["Ga", 0.6667, 0.3333, 0.4865], ["Ga", 0.8333, 0.6667, 0.4865], ["Ga", 0.8333, 0.1667, 0.4865], ["N", 0.1667, 0.6667, 0.4729], ["N", 0.3333, 1.0, 0.4729], ["N", 0.1667, 0.1667, 0.4729], ["N", 0.3333, 0.5, 0.4729], ["N", 0.5, 0.8333, 0.4729], ["N", 0.5, 0.3333, 0.4729], ["N", 0.6667, 0.6667, 0.4729], ["N", 0.8333, 1.0, 0.4729], ["N", 0.6667, 0.1667, 0.4729], ["N", 0.8333, 0.5, 0.4729], ["N", 0.0, 0.8333, 0.4729], ["N", 1.0, 0.3333, 0.4729], ["Ga", 0.1667, 0.6667, 0.4312], ["Ga", 0.3333, 1.0, 0.4312], ["Ga", 0.1667, 0.1667, 0.4312], ["Ga", 0.3333, 0.5, 0.4312], ["Ga", 0.5, 0.8333, 0.4312], ["Ga", 0.5, 0.3333, 0.4312], ["Ga", 0.6667, 0.6667, 0.4312], ["Ga", 0.8333, 1.0, 0.4312], ["Ga", 0.6667, 0.1667, 0.4312], ["Ga", 0.8333, 0.5, 0.4312], ["Ga", 0.0, 0.8333, 0.4312], ["Ga", 1.0, 0.3333, 0.4312], ["N", 0.0, 0.5, 0.4176], ["N", 0.1667, 0.8333, 0.4176], ["N", 0.0, 0.0, 0.4176], ["N", 0.1667, 0.3333, 0.4176], ["N", 0.3333, 0.6667, 0.4176], ["N", 0.3333, 0.1667, 0.4176], ["N", 0.5, 0.5, 0.4176], ["N", 0.6667, 0.8333, 0.4176], ["N", 0.5, 0.0, 0.4176], ["N", 0.6667, 0.3333, 0.4176], ["N", 0.8333, 0.6667, 0.4176], ["N", 0.8333, 0.1667, 0.4176], ["Ga", 0.0, 0.5, 0.376], ["Ga", 0.1667, 0.8333, 0.376], ["Ga", 0.0, 0.0, 0.376], ["Ga", 0.1667, 0.3333, 0.376], ["Ga", 0.3333, 0.6667, 0.376], ["Ga", 0.3333, 0.1667, 0.376], ["Ga", 0.5, 0.5, 0.376], ["Ga", 0.6667, 0.8333, 0.376], ["Ga", 0.5, 0.0, 0.376], ["Ga", 0.6667, 0.3333, 0.376], ["Ga", 0.8333, 0.6667, 0.376], ["Ga", 0.8333, 0.1667, 0.376], ["N", 0.1667, 0.6667, 0.3623], ["N", 0.3333, 1.0, 0.3623], ["N", 0.1667, 0.1667, 0.3623], ["N", 0.3333, 0.5, 0.3623], ["N", 0.5, 0.8333, 0.3623], ["N", 0.5, 0.3333, 0.3623], ["N", 0.6667, 0.6667, 0.3623], ["N", 0.8333, 1.0, 0.3623], ["N", 0.6667, 0.1667, 0.3623], ["N", 0.8333, 0.5, 0.3623], ["N", 0.0, 0.8333, 0.3623], ["N", 1.0, 0.3333, 0.3623], ["H", 0.3333, 1.0, 0.3406], ["H", 0.1667, 0.1667, 0.3406], ["H", 0.3333, 0.5, 0.3406], ["H", 0.5, 0.8333, 0.3406], ["H", 0.6667, 0.6667, 0.3406], ["H", 0.6667, 0.1667, 0.3406], ["H", 0.8333, 0.5, 0.3406], ["H", 0.0, 0.8333, 0.3406], ["H", 1.0, 0.3333, 0.3406], ["Ga", 0.0052, 0.5002, 0.0024], ["Ga", 0.1692, 0.8354, 0.0009], ["Ga", 1.0, 0.9975, 0.999], ["Ga", 0.1639, 0.3249, 0.9988], ["Ga", 0.3341, 0.6627, 0.0021], ["Ga", 0.3353, 0.166, 0.9985], ["Ga", 0.4978, 0.4965, 0.9999], ["Ga", 0.6633, 0.8302, 0.9983], ["Ga", 0.4948, 0.9939, 0.9993], ["Ga", 0.664, 0.3331, 0.9997], ["Ga", 0.8298, 0.6636, 0.0025], ["Ga", 0.8303, 0.1686, 0.9976], ["N", 0.1695, 0.6683, 0.0142], ["N", 0.3345, 0.0, 0.0142], ["N", 0.1656, 0.1622, 0.0129], ["N", 0.3287, 0.4924, 0.0136], ["N", 0.5003, 0.8308, 0.0138], ["N", 0.4999, 0.3329, 0.0138], ["N", 0.664, 0.6666, 0.0141], ["N", 0.8312, 0.9998, 0.0111], ["N", 0.6628, 0.1631, 0.0122], ["N", 0.8357, 0.4989, 0.014], ["N", 0.9987, 0.8319, 0.0139], ["N", 0.9988, 0.3286, 0.0136], ["Ga", 0.1673, 0.6675, 0.0557], ["Ga", 0.3341, 0.0007, 0.0552], ["Ga", 0.167, 0.1661, 0.0546], ["Ga", 0.3326, 0.4982, 0.0551], ["Ga", 0.5008, 0.8337, 0.0552], ["Ga", 0.4998, 0.333, 0.055], ["Ga", 0.6657, 0.667, 0.0553], ["Ga", 0.833, 0.0001, 0.054], ["Ga", 0.6663, 0.166, 0.0544], ["Ga", 0.8333, 0.4995, 0.0555], ["Ga", 0.0002, 0.8339, 0.0553], ["Ga", 0.9999, 0.3317, 0.0551], ["N", 0.0, 0.5, 0.0689], ["N", 0.1667, 0.8333, 0.0689], ["N", 0.0, 0.0, 0.0689], ["N", 0.1667, 0.3333, 0.0689], ["N", 0.3333, 0.6667, 0.0689], ["N", 0.3333, 0.1667, 0.0689], ["N", 0.5, 0.5, 0.0689], ["N", 0.6667, 0.8333, 0.0689], ["N", 0.5, 0.0, 0.0689], ["N", 0.6667, 0.3333, 0.0689], ["N", 0.8333, 0.6667, 0.0689], ["N", 0.8333, 0.1667, 0.0689], ["Ga", 0.0, 0.5, 0.1105], ["Ga", 0.1667, 0.8333, 0.1105], ["Ga", 0.0, 0.0, 0.1105], ["Ga", 0.1667, 0.3333, 0.1105], ["Ga", 0.3333, 0.6667, 0.1105], ["Ga", 0.3333, 0.1667, 0.1105], ["Ga", 0.5, 0.5, 0.1105], ["Ga", 0.6667, 0.8333, 0.1105], ["Ga", 0.5, 0.0, 0.1105], ["Ga", 0.6667, 0.3333, 0.1105], ["Ga", 0.8333, 0.6667, 0.1105], ["Ga", 0.8333, 0.1667, 0.1105], ["N", 0.1667, 0.6667, 0.1241], ["N", 0.3333, 1.0, 0.1241], ["N", 0.1667, 0.1667, 0.1241], ["N", 0.3333, 0.5, 0.1241], ["N", 0.5, 0.8333, 0.1241], ["N", 0.5, 0.3333, 0.1241], ["N", 0.6667, 0.6667, 0.1241], ["N", 0.8333, 1.0, 0.1241], ["N", 0.6667, 0.1667, 0.1241], ["N", 0.8333, 0.5, 0.1241], ["N", 0.0, 0.8333, 0.1241], ["N", 1.0, 0.3333, 0.1241], ["Ga", 0.1667, 0.6667, 0.1658], ["Ga", 0.3333, 1.0, 0.1658], ["Ga", 0.1667, 0.1667, 0.1658], ["Ga", 0.3333, 0.5, 0.1658], ["Ga", 0.5, 0.8333, 0.1658], ["Ga", 0.5, 0.3333, 0.1658], ["Ga", 0.6667, 0.6667, 0.1658], ["Ga", 0.8333, 1.0, 0.1658], ["Ga", 0.6667, 0.1667, 0.1658], ["Ga", 0.8333, 0.5, 0.1658], ["Ga", 0.0, 0.8333, 0.1658], ["Ga", 1.0, 0.3333, 0.1658], ["N", 0.0, 0.5, 0.1794], ["N", 0.1667, 0.8333, 0.1794], ["N", 0.0, 0.0, 0.1794], ["N", 0.1667, 0.3333, 0.1794], ["N", 0.3333, 0.6667, 0.1794], ["N", 0.3333, 0.1667, 0.1794], ["N", 0.5, 0.5, 0.1794], ["N", 0.6667, 0.8333, 0.1794], ["N", 0.5, 0.0, 0.1794], ["N", 0.6667, 0.3333, 0.1794], ["N", 0.8333, 0.6667, 0.1794], ["N", 0.8333, 0.1667, 0.1794], ["Ga", 0.0, 0.5, 0.221], ["Ga", 0.1667, 0.8333, 0.221], ["Ga", 0.0, 0.0, 0.221], ["Ga", 0.1667, 0.3333, 0.221], ["Ga", 0.3333, 0.6667, 0.221], ["Ga", 0.3333, 0.1667, 0.221], ["Ga", 0.5, 0.5, 0.221], ["Ga", 0.6667, 0.8333, 0.221], ["Ga", 0.5, 0.0, 0.221], ["Ga", 0.6667, 0.3333, 0.221], ["Ga", 0.8333, 0.6667, 0.221], ["Ga", 0.8333, 0.1667, 0.221], ["N", 0.1667, 0.6667, 0.2347], ["N", 0.3333, 1.0, 0.2347], ["N", 0.1667, 0.1667, 0.2347], ["N", 0.3333, 0.5, 0.2347], ["N", 0.5, 0.8333, 0.2347], ["N", 0.5, 0.3333, 0.2347], ["N", 0.6667, 0.6667, 0.2347], ["N", 0.8333, 1.0, 0.2347], ["N", 0.6667, 0.1667, 0.2347], ["N", 0.8333, 0.5, 0.2347], ["N", 0.0, 0.8333, 0.2347], ["N", 1.0, 0.3333, 0.2347], ["H", 0.3333, 1.0, 0.2564], ["H", 0.1667, 0.1667, 0.2564], ["H", 0.3333, 0.5, 0.2564], ["H", 0.5, 0.8333, 0.2564], ["H", 0.6667, 0.6667, 0.2564], ["H", 0.6667, 0.1667, 0.2564], ["H", 0.8333, 0.5, 0.2564], ["H", 0.0, 0.8333, 0.2564], ["H", 1.0, 0.3333, 0.2564], ["O", 0.8325, 0.6666, 0.6369], ["Hf", 0.9681, 0.3245, 0.6604], ["O", 0.7094, 0.7478, 0.8569], ["O", 0.8052, 0.7123, 0.7476], ["O", 0.151, 0.3128, 0.9585], ["O", 0.4549, 0.7523, 0.7919], ["Hf", 0.8348, 0.9739, 0.6582], ["O", 0.8891, 0.515, 0.7506], ["O", 0.4487, 0.558, 0.8354], ["O", 0.3493, 0.1637, 0.9607], ["Hf", 0.0925, 0.6811, 0.8937], ["Hf", 0.045, 0.4924, 0.7741], ["O", 0.6373, 0.814, 0.9577], ["O", 0.06, 0.108, 0.78], ["O", 0.6361, 0.1966, 0.8538], ["Hf", 0.7005, 0.2197, 0.8032], ["Hf", 0.3328, 0.5097, 0.6581], ["O", 0.522, 0.019, 0.6345], ["Hf", 0.6169, 0.0229, 0.8739], ["O", 0.0907, 0.2799, 0.8557], ["Hf", 0.848, 0.3764, 0.9392], ["O", 0.669, 0.9072, 0.6877], ["O", 0.4828, 0.9486, 0.9054], ["O", 0.1665, 0.3475, 0.6363], ["O", 0.6255, 0.5034, 0.9043], ["O", 0.9659, 0.4602, 0.635], ["O", 0.0084, 0.005, 0.6369], ["O", 0.1426, 0.8705, 0.9081], ["O", 0.1241, 0.681, 0.8017], ["O", 0.9665, 0.1468, 0.6817], ["Hf", 0.461, 0.3936, 0.8144], ["O", 0.9937, 0.9849, 0.9587], ["O", 0.3401, 0.1533, 0.639], ["O", 0.8216, 0.9662, 0.739], ["O", 0.5325, 0.038, 0.7949], ["O", 0.2842, 0.2376, 0.8314], ["O", 0.4665, 0.9507, 0.9605], ["Hf", 0.2297, 0.1611, 0.7561], ["O", 0.5802, 0.5818, 0.7888], ["Hf", 0.419, 0.5848, 0.7655], ["Hf", 0.9144, 0.8843, 0.8702], ["O", 0.3529, 0.4889, 0.7275], ["O", 0.418, 0.9053, 0.7416], ["O", 0.0506, 0.4252, 0.7339], ["Hf", 0.787, 0.4209, 0.7142], ["O", 0.5715, 0.4252, 0.852], ["Sm", 0.9442, 0.1943, 0.7284], ["O", 0.8612, 0.6916, 0.8036], ["O", 0.6091, 0.5836, 0.6937], ["O", 0.0163, 0.3544, 0.9131], ["Hf", 0.7274, 0.7788, 0.7165], ["Hf", 0.1779, 0.4849, 0.939], ["O", 0.0339, 0.4943, 0.9627], ["Hf", 0.5013, 0.8562, 0.6627], ["Sm", 0.3411, 0.0213, 0.9325], ["Hf", 0.0258, 0.1909, 0.8177], ["O", 0.5972, 0.3354, 0.687], ["O", 0.3526, 0.3554, 0.6782], ["Hf", 0.2994, 0.9543, 0.7174], ["O", 0.8598, 0.5706, 0.686], ["Hf", 0.2236, 0.5928, 0.7147], ["O", 0.2121, 0.9651, 0.7581], ["O", 0.3344, 0.6457, 0.9622], ["Hf", 0.6736, 0.5175, 0.6587], ["Sm", 0.9148, 0.3042, 0.87], ["O", 0.8377, 0.2908, 0.6948], ["Hf", 0.9931, 0.8158, 0.9403], ["Sm", 0.3239, 0.8536, 0.7833], ["Sm", 0.6288, 0.9527, 0.7613], ["Sm", 0.9578, 0.1254, 0.93], ["Hf", 0.5951, 0.7633, 0.8223], ["O", 0.6038, 0.3458, 0.7972], ["O", 0.5425, 0.8711, 0.8472], ["O", 0.8682, 0.4485, 0.8036], ["O", 0.7466, 0.3042, 0.9021], ["O", 0.1643, 0.7369, 0.704], ["O", 0.0643, 0.0734, 0.8926], ["O", 0.3686, 0.1754, 0.7218], ["O", 0.8034, 0.0754, 0.8887], ["O", 0.3354, 0.4166, 0.8899], ["O", 0.8463, 0.1914, 0.8259], ["Hf", 0.969, 0.6273, 0.8277], ["O", 0.5116, 0.5193, 0.6361], ["O", 0.8391, 0.1967, 0.9576], ["O", 0.5369, 0.6964, 0.9089], ["O", 0.2484, 0.6291, 0.7587], ["O", 0.2501, 0.6634, 0.9116], ["O", 0.6306, 0.4252, 0.7388], ["O", 0.0005, 0.7653, 0.8602], ["O", 0.3676, 0.6851, 0.6344], ["O", 0.4455, 0.9956, 0.685], ["O", 0.7355, 0.9017, 0.7957], ["O", 0.8452, 0.1516, 0.6355], ["Sm", 0.1677, 0.148, 0.6739], ["O", 0.3588, 0.352, 0.7737], ["Hf", 0.0205, 0.7698, 0.6714], ["O", 0.3916, 0.1822, 0.8918], ["Hf", 0.4622, 0.3921, 0.7144], ["O", 0.6457, 0.3395, 0.6351], ["O", 0.6976, 0.3595, 0.9616], ["O", 0.1509, 0.4577, 0.6815], ["O", 0.8225, 0.6782, 0.9628], ["O", 0.1374, 0.1865, 0.7236], ["Hf", 0.7432, 0.5336, 0.7748], ["Hf", 0.6569, 0.6473, 0.9373], ["Hf", 0.5239, 0.5678, 0.8762], ["O", 0.0925, 0.3683, 0.7936], ["O", 0.7783, 0.1947, 0.7654], ["O", 0.1304, 0.7994, 0.6376], ["O", 0.3927, 0.6799, 0.6865], ["O", 0.1562, 0.9572, 0.6888], ["O", 0.5138, 0.5157, 0.9615], ["O", 0.1637, 0.8474, 0.9621], ["Hf", 0.2343, 0.2302, 0.8733], ["O", 0.6561, 0.8562, 0.6349], ["O", 0.8732, 0.8381, 0.683], ["Sm", 0.9045, 0.8851, 0.78], ["O", 0.8475, 0.8108, 0.9117], ["Hf", 0.5879, 0.3173, 0.8839], ["Hf", 0.5028, 0.1647, 0.658], ["Hf", 0.4659, 0.8007, 0.9355], ["O", 0.5596, 0.736, 0.7414], ["O", 0.9465, 0.5968, 0.9213], ["O", 0.0074, 0.5322, 0.8612], ["O", 0.9657, 0.993, 0.8335]]}, "structure_after_r2scan": {"lattice_angstrom": [[9.567, 5.524, 0.0], [-9.567, 5.524, 0.0], [0.0, 0.0, 46.998]], "sites_fractional": [["Ga", 0.998, 0.4987, 0.5977], ["Ga", 0.1633, 0.8295, 0.5996], ["Ga", 0.0018, 0.0001, 0.5971], ["Ga", 0.1657, 0.3341, 0.5968], ["Ga", 0.3354, 0.6702, 0.5956], ["Ga", 0.3342, 0.1656, 0.5983], ["Ga", 0.5022, 0.5028, 0.5969], ["Ga", 0.6634, 0.8342, 0.5958], ["Ga", 0.503, 0.0028, 0.5951], ["Ga", 0.6688, 0.3371, 0.5956], ["Ga", 0.8369, 0.6699, 0.5977], ["Ga", 0.8339, 0.1655, 0.5961], ["N", 0.1656, 0.6656, 0.584], ["N", 0.3309, 0.9977, 0.5844], ["N", 0.1693, 0.1679, 0.5844], ["N", 0.3344, 0.5009, 0.5835], ["N", 0.5001, 0.8363, 0.5819], ["N", 0.498, 0.3333, 0.5835], ["N", 0.6689, 0.6692, 0.5837], ["N", 0.8343, 0.9988, 0.583], ["N", 0.6697, 0.1706, 0.5828], ["N", 0.8344, 0.5033, 0.5831], ["N", 0.0016, 0.8344, 0.5836], ["N", 0.0002, 0.3328, 0.5829], ["Ga", 0.1661, 0.6667, 0.5423], ["Ga", 0.332, 0.9992, 0.5424], ["Ga", 0.1672, 0.1669, 0.5422], ["Ga", 0.3335, 0.4999, 0.5418], ["Ga", 0.5001, 0.8337, 0.5409], ["Ga", 0.4991, 0.3331, 0.5419], ["Ga", 0.6675, 0.667, 0.542], ["Ga", 0.8338, 0.9998, 0.5417], ["Ga", 0.6675, 0.1675, 0.5414], ["Ga", 0.8339, 0.5009, 0.5418], ["Ga", 0.0003, 0.8333, 0.5422], ["Ga", 0.0002, 0.3336, 0.5418], ["N", 0.0, 0.5, 0.5281], ["N", 0.1667, 0.8333, 0.5281], ["N", 0.0, 0.0, 0.5281], ["N", 0.1667, 0.3333, 0.5281], ["N", 0.3333, 0.6667, 0.5281], ["N", 0.3333, 0.1667, 0.5281], ["N", 0.5, 0.5, 0.5281], ["N", 0.6667, 0.8333, 0.5281], ["N", 0.5, 0.0, 0.5281], ["N", 0.6667, 0.3333, 0.5281], ["N", 0.8333, 0.6667, 0.5281], ["N", 0.8333, 0.1667, 0.5281], ["Ga", 0.0, 0.5, 0.4865], ["Ga", 0.1667, 0.8333, 0.4865], ["Ga", 0.0, 0.0, 0.4865], ["Ga", 0.1667, 0.3333, 0.4865], ["Ga", 0.3333, 0.6667, 0.4865], ["Ga", 0.3333, 0.1667, 0.4865], ["Ga", 0.5, 0.5, 0.4865], ["Ga", 0.6667, 0.8333, 0.4865], ["Ga", 0.5, 0.0, 0.4865], ["Ga", 0.6667, 0.3333, 0.4865], ["Ga", 0.8333, 0.6667, 0.4865], ["Ga", 0.8333, 0.1667, 0.4865], ["N", 0.1667, 0.6667, 0.4729], ["N", 0.3333, 1.0, 0.4729], ["N", 0.1667, 0.1667, 0.4729], ["N", 0.3333, 0.5, 0.4729], ["N", 0.5, 0.8333, 0.4729], ["N", 0.5, 0.3333, 0.4729], ["N", 0.6667, 0.6667, 0.4729], ["N", 0.8333, 1.0, 0.4729], ["N", 0.6667, 0.1667, 0.4729], ["N", 0.8333, 0.5, 0.4729], ["N", 0.0, 0.8333, 0.4729], ["N", 1.0, 0.3333, 0.4729], ["Ga", 0.1667, 0.6667, 0.4312], ["Ga", 0.3333, 1.0, 0.4312], ["Ga", 0.1667, 0.1667, 0.4312], ["Ga", 0.3333, 0.5, 0.4312], ["Ga", 0.5, 0.8333, 0.4312], ["Ga", 0.5, 0.3333, 0.4312], ["Ga", 0.6667, 0.6667, 0.4312], ["Ga", 0.8333, 1.0, 0.4312], ["Ga", 0.6667, 0.1667, 0.4312], ["Ga", 0.8333, 0.5, 0.4312], ["Ga", 0.0, 0.8333, 0.4312], ["Ga", 1.0, 0.3333, 0.4312], ["N", 0.0, 0.5, 0.4176], ["N", 0.1667, 0.8333, 0.4176], ["N", 0.0, 0.0, 0.4176], ["N", 0.1667, 0.3333, 0.4176], ["N", 0.3333, 0.6667, 0.4176], ["N", 0.3333, 0.1667, 0.4176], ["N", 0.5, 0.5, 0.4176], ["N", 0.6667, 0.8333, 0.4176], ["N", 0.5, 0.0, 0.4176], ["N", 0.6667, 0.3333, 0.4176], ["N", 0.8333, 0.6667, 0.4176], ["N", 0.8333, 0.1667, 0.4176], ["Ga", 0.0, 0.5, 0.376], ["Ga", 0.1667, 0.8333, 0.376], ["Ga", 0.0, 0.0, 0.376], ["Ga", 0.1667, 0.3333, 0.376], ["Ga", 0.3333, 0.6667, 0.376], ["Ga", 0.3333, 0.1667, 0.376], ["Ga", 0.5, 0.5, 0.376], ["Ga", 0.6667, 0.8333, 0.376], ["Ga", 0.5, 0.0, 0.376], ["Ga", 0.6667, 0.3333, 0.376], ["Ga", 0.8333, 0.6667, 0.376], ["Ga", 0.8333, 0.1667, 0.376], ["N", 0.1667, 0.6667, 0.3623], ["N", 0.3333, 1.0, 0.3623], ["N", 0.1667, 0.1667, 0.3623], ["N", 0.3333, 0.5, 0.3623], ["N", 0.5, 0.8333, 0.3623], ["N", 0.5, 0.3333, 0.3623], ["N", 0.6667, 0.6667, 0.3623], ["N", 0.8333, 1.0, 0.3623], ["N", 0.6667, 0.1667, 0.3623], ["N", 0.8333, 0.5, 0.3623], ["N", 0.0, 0.8333, 0.3623], ["N", 1.0, 0.3333, 0.3623], ["H", 0.3333, 1.0, 0.3406], ["H", 0.1667, 0.1667, 0.3406], ["H", 0.3333, 0.5, 0.3406], ["H", 0.5, 0.8333, 0.3406], ["H", 0.6667, 0.6667, 0.3406], ["H", 0.6667, 0.1667, 0.3406], ["H", 0.8333, 0.5, 0.3406], ["H", 0.0, 0.8333, 0.3406], ["H", 1.0, 0.3333, 0.3406], ["Ga", 0.0067, 0.5015, 0.0016], ["Ga", 0.169, 0.8369, 0.0011], ["Ga", 0.0012, 0.9993, 0.9995], ["Ga", 0.1648, 0.3271, 0.999], ["Ga", 0.3341, 0.6632, 0.0015], ["Ga", 0.3361, 0.169, 0.9994], ["Ga", 0.4983, 0.4982, 0.0], ["Ga", 0.6634, 0.8323, 0.9985], ["Ga", 0.495, 0.9953, 0.9996], ["Ga", 0.6655, 0.3352, 0.9999], ["Ga", 0.8303, 0.6652, 0.0023], ["Ga", 0.8307, 0.1706, 0.9979], ["N", 0.1702, 0.6695, 0.014], ["N", 0.3346, 0.0015, 0.0144], ["N", 0.166, 0.1641, 0.0134], ["N", 0.3297, 0.4943, 0.0138], ["N", 0.4999, 0.8314, 0.0138], ["N", 0.5022, 0.3358, 0.0141], ["N", 0.6648, 0.6685, 0.0141], ["N", 0.8317, 0.0016, 0.0113], ["N", 0.663, 0.1647, 0.0125], ["N", 0.8378, 0.5013, 0.0138], ["N", 0.9988, 0.833, 0.0142], ["N", 0.9994, 0.3306, 0.0136], ["Ga", 0.1673, 0.6674, 0.0555], ["Ga", 0.3341, 0.0008, 0.0552], ["Ga", 0.1669, 0.1665, 0.0548], ["Ga", 0.3327, 0.4985, 0.0551], ["Ga", 0.5005, 0.8335, 0.0552], ["Ga", 0.5002, 0.3336, 0.0551], ["Ga", 0.6658, 0.6672, 0.0553], ["Ga", 0.8329, 0.0003, 0.054], ["Ga", 0.6661, 0.1662, 0.0545], ["Ga", 0.8338, 0.5, 0.0554], ["Ga", 0.0001, 0.8338, 0.0554], ["Ga", 0.0, 0.3322, 0.055], ["N", 0.0, 0.5, 0.0689], ["N", 0.1667, 0.8333, 0.0689], ["N", 0.0, 0.0, 0.0689], ["N", 0.1667, 0.3333, 0.0689], ["N", 0.3333, 0.6667, 0.0689], ["N", 0.3333, 0.1667, 0.0689], ["N", 0.5, 0.5, 0.0689], ["N", 0.6667, 0.8333, 0.0689], ["N", 0.5, 0.0, 0.0689], ["N", 0.6667, 0.3333, 0.0689], ["N", 0.8333, 0.6667, 0.0689], ["N", 0.8333, 0.1667, 0.0689], ["Ga", 0.0, 0.5, 0.1105], ["Ga", 0.1667, 0.8333, 0.1105], ["Ga", 0.0, 0.0, 0.1105], ["Ga", 0.1667, 0.3333, 0.1105], ["Ga", 0.3333, 0.6667, 0.1105], ["Ga", 0.3333, 0.1667, 0.1105], ["Ga", 0.5, 0.5, 0.1105], ["Ga", 0.6667, 0.8333, 0.1105], ["Ga", 0.5, 0.0, 0.1105], ["Ga", 0.6667, 0.3333, 0.1105], ["Ga", 0.8333, 0.6667, 0.1105], ["Ga", 0.8333, 0.1667, 0.1105], ["N", 0.1667, 0.6667, 0.1241], ["N", 0.3333, 1.0, 0.1241], ["N", 0.1667, 0.1667, 0.1241], ["N", 0.3333, 0.5, 0.1241], ["N", 0.5, 0.8333, 0.1241], ["N", 0.5, 0.3333, 0.1241], ["N", 0.6667, 0.6667, 0.1241], ["N", 0.8333, 1.0, 0.1241], ["N", 0.6667, 0.1667, 0.1241], ["N", 0.8333, 0.5, 0.1241], ["N", 0.0, 0.8333, 0.1241], ["N", 1.0, 0.3333, 0.1241], ["Ga", 0.1667, 0.6667, 0.1658], ["Ga", 0.3333, 1.0, 0.1658], ["Ga", 0.1667, 0.1667, 0.1658], ["Ga", 0.3333, 0.5, 0.1658], ["Ga", 0.5, 0.8333, 0.1658], ["Ga", 0.5, 0.3333, 0.1658], ["Ga", 0.6667, 0.6667, 0.1658], ["Ga", 0.8333, 1.0, 0.1658], ["Ga", 0.6667, 0.1667, 0.1658], ["Ga", 0.8333, 0.5, 0.1658], ["Ga", 0.0, 0.8333, 0.1658], ["Ga", 1.0, 0.3333, 0.1658], ["N", 0.0, 0.5, 0.1794], ["N", 0.1667, 0.8333, 0.1794], ["N", 0.0, 0.0, 0.1794], ["N", 0.1667, 0.3333, 0.1794], ["N", 0.3333, 0.6667, 0.1794], ["N", 0.3333, 0.1667, 0.1794], ["N", 0.5, 0.5, 0.1794], ["N", 0.6667, 0.8333, 0.1794], ["N", 0.5, 0.0, 0.1794], ["N", 0.6667, 0.3333, 0.1794], ["N", 0.8333, 0.6667, 0.1794], ["N", 0.8333, 0.1667, 0.1794], ["Ga", 0.0, 0.5, 0.221], ["Ga", 0.1667, 0.8333, 0.221], ["Ga", 0.0, 0.0, 0.221], ["Ga", 0.1667, 0.3333, 0.221], ["Ga", 0.3333, 0.6667, 0.221], ["Ga", 0.3333, 0.1667, 0.221], ["Ga", 0.5, 0.5, 0.221], ["Ga", 0.6667, 0.8333, 0.221], ["Ga", 0.5, 0.0, 0.221], ["Ga", 0.6667, 0.3333, 0.221], ["Ga", 0.8333, 0.6667, 0.221], ["Ga", 0.8333, 0.1667, 0.221], ["N", 0.1667, 0.6667, 0.2347], ["N", 0.3333, 1.0, 0.2347], ["N", 0.1667, 0.1667, 0.2347], ["N", 0.3333, 0.5, 0.2347], ["N", 0.5, 0.8333, 0.2347], ["N", 0.5, 0.3333, 0.2347], ["N", 0.6667, 0.6667, 0.2347], ["N", 0.8333, 1.0, 0.2347], ["N", 0.6667, 0.1667, 0.2347], ["N", 0.8333, 0.5, 0.2347], ["N", 0.0, 0.8333, 0.2347], ["N", 1.0, 0.3333, 0.2347], ["H", 0.3333, 1.0, 0.2564], ["H", 0.1667, 0.1667, 0.2564], ["H", 0.3333, 0.5, 0.2564], ["H", 0.5, 0.8333, 0.2564], ["H", 0.6667, 0.6667, 0.2564], ["H", 0.6667, 0.1667, 0.2564], ["H", 0.8333, 0.5, 0.2564], ["H", 0.0, 0.8333, 0.2564], ["H", 1.0, 0.3333, 0.2564], ["O", 0.8343, 0.6624, 0.6374], ["Hf", 0.9632, 0.3228, 0.6607], ["O", 0.6989, 0.7522, 0.8571], ["O", 0.7903, 0.7099, 0.7467], ["O", 0.1544, 0.3176, 0.9593], ["O", 0.4449, 0.7524, 0.7912], ["Hf", 0.83, 0.9733, 0.6583], ["O", 0.8807, 0.5242, 0.7567], ["O", 0.4371, 0.5553, 0.8362], ["O", 0.3528, 0.1761, 0.9618], ["Hf", 0.0971, 0.6908, 0.8943], ["Hf", 0.0335, 0.4946, 0.7756], ["O", 0.638, 0.8199, 0.9579], ["O", 0.0597, 0.1125, 0.779], ["O", 0.6356, 0.2036, 0.8539], ["Hf", 0.6981, 0.2271, 0.8033], ["Hf", 0.3311, 0.5094, 0.6588], ["O", 0.5222, 0.0197, 0.6345], ["Hf", 0.6092, 0.0224, 0.8722], ["O", 0.0909, 0.2847, 0.8526], ["Hf", 0.8509, 0.3792, 0.9393], ["O", 0.6617, 0.9076, 0.6877], ["O", 0.4858, 0.9549, 0.9051], ["O", 0.1677, 0.3469, 0.6366], ["O", 0.6205, 0.5093, 0.9046], ["O", 0.9722, 0.4655, 0.6356], ["O", 0.0005, 0.9999, 0.6366], ["O", 0.1399, 0.8787, 0.9079], ["O", 0.1127, 0.6771, 0.8022], ["O", 0.959, 0.1442, 0.682], ["Hf", 0.4565, 0.3962, 0.8155], ["O", 0.9955, 0.9854, 0.9597], ["O", 0.3436, 0.1549, 0.6387], ["O", 0.8169, 0.9662, 0.7387], ["O", 0.5279, 0.0459, 0.7955], ["O", 0.2904, 0.2348, 0.8326], ["O", 0.4657, 0.9525, 0.961], ["Hf", 0.2287, 0.1642, 0.7558], ["O", 0.569, 0.588, 0.7896], ["Hf", 0.4076, 0.5831, 0.7649], ["Hf", 0.9055, 0.8868, 0.8695], ["O", 0.3476, 0.4841, 0.7273], ["O", 0.4004, 0.896, 0.7416], ["O", 0.0157, 0.4433, 0.7312], ["Hf", 0.806, 0.4262, 0.7176], ["O", 0.5727, 0.4354, 0.8524], ["Sm", 0.945, 0.2005, 0.7297], ["O", 0.8486, 0.6807, 0.8041], ["O", 0.606, 0.5829, 0.694], ["O", 0.0116, 0.3508, 0.913], ["Hf", 0.7179, 0.7799, 0.7155], ["Hf", 0.1807, 0.4802, 0.9376], ["O", 0.0372, 0.495, 0.962], ["Hf", 0.4949, 0.8555, 0.6625], ["Sm", 0.3431, 0.0315, 0.9323], ["Hf", 0.0121, 0.1854, 0.8165], ["O", 0.5942, 0.3344, 0.6866], ["O", 0.3567, 0.3593, 0.678], ["Hf", 0.291, 0.953, 0.7168], ["O", 0.8592, 0.5706, 0.6882], ["Hf", 0.2136, 0.5941, 0.7143], ["O", 0.2013, 0.9651, 0.7576], ["O", 0.3333, 0.6441, 0.9619], ["Hf", 0.6735, 0.5139, 0.6598], ["Sm", 0.9094, 0.3124, 0.868], ["O", 0.829, 0.2874, 0.6935], ["Hf", 0.9925, 0.8173, 0.9402], ["Sm", 0.3141, 0.8618, 0.7853], ["Sm", 0.6198, 0.9544, 0.7608], ["Sm", 0.9352, 0.1055, 0.9288], ["Hf", 0.5824, 0.7608, 0.8219], ["O", 0.6059, 0.3564, 0.7982], ["O", 0.5242, 0.8672, 0.8462], ["O", 0.8769, 0.4348, 0.8108], ["O", 0.7473, 0.3172, 0.9022], ["O", 0.1569, 0.7352, 0.703], ["O", 0.0602, 0.0779, 0.8903], ["O", 0.3653, 0.1728, 0.7212], ["O", 0.7932, 0.068, 0.8867], ["O", 0.3242, 0.4221, 0.8915], ["O", 0.831, 0.1749, 0.825], ["Hf", 0.9602, 0.6245, 0.829], ["O", 0.513, 0.5191, 0.6366], ["O", 0.8343, 0.1978, 0.9582], ["O", 0.5349, 0.7014, 0.9092], ["O", 0.2352, 0.6164, 0.7583], ["O", 0.2522, 0.6718, 0.9123], ["O", 0.6323, 0.4201, 0.7378], ["O", 0.989, 0.7659, 0.861], ["O", 0.366, 0.683, 0.6344], ["O", 0.4384, 0.9938, 0.6848], ["O", 0.7273, 0.8991, 0.7961], ["O", 0.8439, 0.1526, 0.6352], ["Sm", 0.1659, 0.1499, 0.6733], ["O", 0.3577, 0.3523, 0.7744], ["Hf", 0.0144, 0.7663, 0.6708], ["O", 0.3899, 0.1936, 0.8917], ["Hf", 0.463, 0.3913, 0.714], ["O", 0.6485, 0.3393, 0.6349], ["O", 0.702, 0.3647, 0.962], ["O", 0.1472, 0.4485, 0.683], ["O", 0.8209, 0.6808, 0.9627], ["O", 0.1411, 0.1943, 0.7233], ["Hf", 0.7221, 0.54, 0.7737], ["Hf", 0.6555, 0.6529, 0.9376], ["Hf", 0.5163, 0.5713, 0.877], ["O", 0.0719, 0.3519, 0.7887], ["O", 0.7721, 0.2094, 0.7646], ["O", 0.1336, 0.8031, 0.6379], ["O", 0.3844, 0.68, 0.6867], ["O", 0.1442, 0.9513, 0.6893], ["O", 0.5148, 0.5203, 0.9618], ["O", 0.1611, 0.8501, 0.9624], ["Hf", 0.2306, 0.2362, 0.8731], ["O", 0.6525, 0.8557, 0.6348], ["O", 0.8644, 0.8347, 0.6825], ["Sm", 0.9043, 0.8844, 0.7801], ["O", 0.8489, 0.8295, 0.9125], ["Hf", 0.587, 0.3254, 0.8839], ["Hf", 0.5048, 0.1664, 0.6583], ["Hf", 0.4615, 0.8032, 0.9354], ["O", 0.5498, 0.7328, 0.7407], ["O", 0.95, 0.6053, 0.9217], ["O", 0.0202, 0.5469, 0.8625], ["O", 0.9617, 0.9904, 0.8318]]}, "definitions": "The barrier for holes is the channel's valence edge less the insulator's, and that for electrons is the insulator's conduction edge less the channel's. By our own rule, the glass's valence edge passes over one filled level for every 20 anions, which in oxides usually puts it 0.2 to 0.7 eV under the highest, and with nitrogen can put it further. Its conduction edge passes over up to as many empty levels that are spread over fewer than ten atoms.", "run_times": ["r²SCAN and HSE06 on the channel's crystal in our DFT code (4 atoms): 11 s on 16 vCPUs (Intel Xeon).", "melt, quench and vibrations of the glass with PET-MAD, 6 runs (87 atoms): 969 to 1,688 s each on 4 vCPUs (AMD EPYC, Intel Xeon).", "r²SCAN relaxation of the glass in our DFT code, 6 runs (87 atoms): 124 to 703 s each on 16 vCPUs (AMD EPYC, Intel Xeon).", "levels of the glass in our DFT code, once with HSE06 and twice with dielectric-dependent PBE0, 6 runs (87 atoms): 295 to 538 s each on 16 vCPUs (AMD EPYC, Intel Xeon).", "melt and quench of the insulator on the channel with PET-MAD, 10 runs (293 atoms): 997 to 1,511 s each on 16 vCPUs (AMD EPYC, Intel Xeon).", "r²SCAN relaxation of the stack in our DFT code, 10 runs (383 atoms): 609 to 1,025 s each on 16 vCPUs (AMD EPYC, Intel Xeon)."]}